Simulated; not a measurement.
{"formula": "InAl2N3", "space_group": "Cmc2_1", "property": "large polarons", "method": {"name": "r²SCAN, by Fröhlich's model and Feynman's solution of it, from the band masses, the Born charges and the vibrations at Γ", "program": "dft", "known_error": "In our tests on six simple semiconductors and halides, the electrons' coupling lay within 20% of the value that follows from measurements in five (listed by Devreese, arXiv:cond-mat/0004497) and was half of it in CuCl (whose measured phonon we took from memory), and holes, edges of d or f bands and compounds of Pb, Bi or Po weren't tested."}, "notes": ["Spin–orbit coupling is left out. Where the edge is made of the p, d or f levels of In, it can change a mass severalfold, and the other values change with the mass.", "Masses are in electron masses, at the polar phonons' energy from each band edge, and α is the Fröhlich coupling. The model leaves out short-range forces, which can trap a carrier whatever its α.", "The remaining notes are on the crystal's structure and ground state.", "The gap in r²SCAN is typically 20 to 30% too narrow, by our tests."], "structure": {"cell": {"a": 9.76, "b": 5.612, "c": 5.199}, "sites": [["In", "4a", 0, 0.178, 0], ["Al", "8b", 0.1717, 0.3368, 0.4945], ["N", "4a", 0, 0.2014, 0.5799], ["N", "8b", 0.185, 0.3514, 0.13]], "relaxed_in": "r²SCAN", "starting_structure": "a calculated one from the Materials Project"}, "values": {"electron_frohlich_coupling": 0.63, "electron_polaron_binding_meV": 56, "electron_polaron_mass_m_e": 0.31, "hole_frohlich_coupling": 1.63, "hole_polaron_binding_meV": 148, "hole_polaron_mass_m_e": 2.5, "mean_longitudinal_polar_phonon_meV": 89}, "ground_state": {"method": "r²SCAN", "program": "dft", "energy_above_hull_meV_per_atom": 7, "magnetic_order": "none"}, "notes_on_the_results": {"notes": ["ε∞ is 5.06 and ε₀ is 9.74, and 1/ε∞ − 1/ε₀, as a mean over directions, is 0.0946. The longitudinal polar modes that screen most lie between 64 and 104 meV.", "Electrons, at Γ: the conductivity mass is 0.28, and α uses ⟨√m⟩² = 0.28. Summed over the polar modes, α is 0.63, and with a mean phonon of 89 meV the length √(ħ/2mω) is 12.4 Å. The polaron is bound by 56.3 meV, and its mass is 0.31.", "Holes, at Γ: the conductivity mass is 1.8, and α uses ⟨√m⟩² = 1.9. Summed over the polar modes, α is 1.63, and with a mean phonon of 89 meV the length √(ħ/2mω) is 4.8 Å. That is only a few atomic spacings, so the model's values are rough. The polaron is bound by 148 meV, and its mass is 2.5."]}, "run_times": {"this_property": ["r²SCAN DFPT Γ-point phonons, permittivity and Born charges with their ground state (12 atoms, 120 k-points, 288-point k-mesh for the field's response in a reduced basis): 2.2 min on 16 vCPUs (AMD EPYC).", "r²SCAN single point with band energies, 4 runs (12 atoms, 72 k-points): from 3 s (bands at 7 k-points) to 10 s (bands at 56 k-points) on 4 vCPUs (AMD EPYC), summing to 30 s.", "Together these used 37 vCPU-minutes."]}}